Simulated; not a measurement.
{"formula": "AgGaTe2", "space_group": "I-42d", "property": "point defect", "of": {"defect": "Ag on Ga's site"}, "method": {"name": "r²SCAN+rVV10 supercell at one k-point, searched from several starting structures in PBEsol, corrected for its size, and set against HSE06's band edges, with the energies of the states that are stable or nearly so from a larger supercell of 96 atoms", "program": "VASP 6.6.1, with our DFT code for the band edges and the permittivity, and pydefect 0.10.1 for the correction", "known_error": "This sort of defect wasn't checked systematically, but donors' levels deeper than 0.1 eV were 0.4 eV from measured ones on average, and anion vacancies' 0.6 eV; formation energies were 0.5 eV off for Schottky and Frenkel pairs, nearly all in halides, and a like calculation of neutral oxygen vacancies was 0.8 eV off; those tests had no larger supercell."}, "notes": ["Charges from +2 to −4 were calculated, in a supercell of 48 atoms whose images lie 11.7 Å apart. There, at one mean-value k-point, away from Γ, VASP relaxed 23 defect structures with PBEsol, and then, with r²SCAN+rVV10, the best at each charge that the defect held. A relaxation stops, often at its first step in the second functional, once it is predicted to gain under 4 meV more in the first or 8 meV in the second, and that gain is counted. One that runs out of steps may have up to 50 meV left. The size correction (after Kumagai and Oba) uses a static permittivity of 11.9 to 12.3 by axis.", "The remaining notes are on the crystal's structure and ground state.", "r²SCAN+rVV10 puts Cu's and Ag's filled d levels too high, so such a compound's gap is typically 0.6 to 1.1 eV too narrow, and can close.", "With spin–orbit coupling a gap in r²SCAN+rVV10 is usually too narrow, so it needn't be nearer the real one than the gap without."], "caution": "Some of these results are doubtful; see the notes after them.", "structure": {"cell": {"a": 6.327, "c": 12.049}, "sites": [["Ag", "4a", 0, 0, 0], ["Ga", "4b", 0, 0, 0.5], ["Te", "8d", 0.2685, 0.25, 0.125]], "relaxed_in": "r²SCAN+rVV10", "starting_structure": "a measured one from the Crystallography Open Database"}, "values": {"host_band_gap_eV": 1.24, "stable_charges": [0, -1, -2], "transition_levels": [{"charges": "0/-1", "above_valence_band_eV": 0.08, "below_conduction_band_eV": 1.16, "kind": "probably a shallow acceptor"}, {"charges": "-1/-2", "above_valence_band_eV": 0.38, "below_conduction_band_eV": 0.86}], "formation_energy_with_fermi_level_at_valence_band_top_eV": {"0": 1.38, "-1": 1.46, "-2": 1.84}, "formation_energy_with_fermi_level_in_mid_gap_eV": 0.59, "growth_for_these_energies": {"favours_the_defect": "most", "chemical_potentials_from_elements_at_0_K_eV": {"Ag": -0.12, "Ga": -1.08}, "in_equilibrium_with": ["elemental Te", "solid Ag₂Te from the Materials Project"]}, "opposite_growth": {"chemical_potentials_from_elements_at_0_K_eV": {"Ag": 0.0, "Ga": -0.46}, "in_equilibrium_with": ["solid GaTe from the Materials Project"], "adds_to_formation_energy_eV": 0.5}, "unpaired_electrons": {"0": null, "-1": 1, "-2": 0}}, "ground_state": {"method": "r²SCAN+rVV10", "program": "our DFT code", "energy_above_hull_meV_per_atom": 0, "magnetic_order": "none"}, "notes_on_the_results": {"notes": ["Aligned by the mean electrostatic potential, HSE06's valence-band top lies 0.27 eV below r²SCAN+rVV10's, and its conduction-band bottom 0.22 eV above r²SCAN+rVV10's, whose gap is 0.76 eV with the supercell's settings. These values leave out spin–orbit coupling, which narrows the ground state's gap by 0.18 eV. Unless it is said below, a deep level stays put while those edges move, so its depth changes by that edge's shift.", "With r²SCAN+rVV10, VASP also relaxed the states that are stable or nearly so in a larger supercell, of 96 atoms whose images lie 14.7 Å apart, and corrected them likewise. That changed their energies by +0.09 eV at +1, +0.06 eV at 0, +0.05 eV at −1 and −0.04 eV at −2. The results include those changes, while the structures, the relaxation that follows a capture and any other state's energy are the first cell's. Counting from the valence-band top, the first cell alone gave (0/−1) at 0.10 eV; (−1/−2) at 0.47 eV.", "At a charge of 0 and −1 the hole has a wide orbital made of the band's own states, so that hole's energy is counted from the valence-band top, and moves with it from r²SCAN to HSE06.", "At a charge of −2, it has 4 Te at 2.73 Å, where Ga had 4 Te at 2.63 Å. At a charge of −1, with one unpaired electron and 43% of the atoms' spin on three Te and one Ag, it has 4 Te at 2.72 Å, where Ga had 4 Te at 2.63 Å. At a charge of 0, it has 4 Te at 2.72 Å, where Ga had 4 Te at 2.63 Å.", "The following capture's numbers are only for information, and aren't settled, since a carrier has a wide orbital, which so small a cell confines. At a charge of −1 the defect can capture an electron from the conduction-band bottom, which frees 0.87 eV. The atoms then move, by 1.7 amu^½ Å in mass-weighted distance, and give 0.06 eV to phonons, so the emission peaks at 0.80 eV. Of that relaxation, 0.03 eV is the correction for the cell's size, mostly for the ions' polarisation beyond it. The motion and its forces are only those within the cell. They relax too little within the cell for the phonons' energy to be told from noise, but by a classical estimate the band is 0.13 eV wide at half its height at 300 K. As it came, that energy is 18 meV, for a Huang–Rhys factor of 3.5, which is only for information. The two states' parabolas cross 2.5 eV up, which is the classical barrier to capture without light. Any error in HSE06's gap passes into these energies.", "Where Ag has a partly filled d or f shell, its levels are less sure, since r²SCAN misplaces such a shell. The spin isn't settled, since in the first supercell, with two unpaired electrons the charge of 0 lies only about 0.02 eV higher than with none.", "With the Fermi level at the valence-band top, the formation energy is 1.90 eV at a charge of +2 and 1.57 eV at +1. By these runs those charges are never stable, and in a larger cell the defect may not keep them.", "With the Fermi level less than 0.32 eV below the conduction-band bottom its energy is below zero, so it would form until it had pushed the Fermi level back.", "The level (0/−1) is probably shallow, since nearly all of its depth is the correction for the cell's size. Each charge's spin was chosen at a k-point that splits degenerate levels, and in PBEsol unless another came close there, so a higher one may be the true one. Only the nearest neighbours are listed, so longer bonds may be left out.", "The remaining notes are on the crystal's structure and ground state.", "Learned potentials relaxed some other structures of this formula and put them higher, and DFT didn't calculate them, so one may still be lower."]}, "run_times": {"this_property": ["Our DFT code, r²SCAN single point, 2 runs (8 atoms): 6 s (36 k-points) and 11 s (147 k-points) on 4 vCPUs (AMD EPYC).", "Our DFT code, r²SCAN single point with band energies, 3 runs (8 atoms): from 11 s (5×5×5 k-mesh, bands at 3 k-points) to 21 s (5×5×5 k-mesh, bands at 61 k-points) on 4 vCPUs, summing to 43 s.", "Our DFT code, HSE06 single point with band energies (8 atoms, 75 k-points, bands at 1 k-point): 46 s on 16 vCPUs (Intel Xeon 6975P-C).", "Our DFT code, HSE06 single point (8 atoms, 75 k-points): 53 s on 16 vCPUs (Intel Xeon).", "Our DFT code, r²SCAN DFPT Γ-point phonons, permittivity and Born charges with their ground state (8 atoms, 147 k-points, further k-points of its own for the field's response): 2.3 min on 16 vCPUs (AMD EPYC).", "pydefect, finite-size charge corrections, 27 runs: 2 to 3 s each on 4 vCPUs, summing to 61 s.", "Its runs, timed or not, include those on the perfect crystal, and any on an element, but not those behind its hull of competing phases."]}}